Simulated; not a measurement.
{"conductor": "Al3Sc (L12)", "boundary": "Σ5 (310)[001] symmetric tilt boundary", "disorientation_deg": 36.9, "guest": "Mo in place of Sc", "series": ["The resistance that guests add to the Σ5 (310)[001] symmetric tilt boundary of Al3Sc (L12)", "The resistance that Mo adds to conductors' grain boundaries"], "method": "Landauer transmission at zero bias between two semi-infinite perfect crystals, from plane-wave PAW DFT in our DFT code, in r²SCAN, PBEsol and LAK (the meta-GGA of Lebeda, Aschebrock and Kümmel), all on one structure. The junction's potential comes from a slab of 156 atoms, with about 15 Å or more of each crystal, k-points that span 38 Å or more, a Gaussian smearing of 0.1 eV and no search for lower electronic states. Each crystal's potential comes from a bulk run of its own. The plane waves fade out smoothly around 450 eV in r²SCAN, 300 eV in PBEsol and 570 eV in LAK. The conductance per area, G, is averaged over the electrons' energies at 300 K, with the atoms at rest, and is summed over 614 inequivalent k-points in r²SCAN, which the program refined. With G₁ and G₂ the perfect crystals' ballistic conductances, the specific resistance is 1/G − (1/G₁ + 1/G₂)/2, a formula that takes the arriving electrons' directions to be randomised. 1 fΩ m² is 10⁻¹⁵ Ω m². Those sizes and methods are of the cell with 1.89 guests per nm². The clean boundary has the same cutoffs, in its own repeat.", "structure_found_by": "The clean boundary is flat, ordered and at 0 K. 14,203 trials on interatomic potentials, ranked by the learned potential PET-MAD, proposed its forms, at the crystal's own composition. r²SCAN relaxed the best in a periodic bicrystal, whose boundaries are about 15 Å apart, and this is the lowest that ended soundly, or the simplest that ties with it. It was then set between two perfect crystals at r²SCAN's lattice, which were held at the offset of that bicrystal's grains, and r²SCAN relaxed the 21 Å between them again, in a slab with about 7 Å or more of each. At 0.95 guests per nm², a learned potential proposed the guest's sites, r²SCAN relaxed 6 of them, and the lowest sound one was taken. Each denser cell starts from that site in a smaller repeat, with no new search, so it needn't be the lowest form at its coverage, and whether it would form wasn't calculated. Every cell was relaxed as a bicrystal with guests at one of its two boundaries, whose grains could part and slide, and then between perfect crystals as the clean one was. The guests are an ordered array, and not a random one. The dilute guest had no moment over 0.1 μB, so no cell has spin.", "tests": "On 15 ordered grain boundaries in 11 conductors, 25 Å of each crystal in the slab changed the resistance by at most 0.5%. Relaxing a region about 10 Å thicker around each of those boundaries changed its resistance by at most 2%. As a second code, SIESTA with TBtrans repeated 200 of our smaller ordered boundaries in PBEsol, on the same structures and by the same formula. Of those, 95 had a guest, and 183 were drawn at random. It gave no result on 2 more. Our DFT code's whole resistance differed from SIESTA's by a median 1.3%, and by at most 20%. In seven null tests, in which the guest was the host's own atom in a shaken supercell, the resistance came within 1.5% of the clean boundary's, and our margin for a real change is twice that. Without the refined run, what the guests add in the main method moved by a median 0.2% of the clean boundary's resistance, and by at most 3%, in 51 cells of 19 cases. A null test at copper's coherent twin was then 3.6% off, so without that run the margin is 7% at a boundary that reflects under a tenth.", "lab_check": "We found no usable measurement of what a known amount of an impurity adds to a boundary's resistance. On elemental metals' clean boundaries this method missed its lab check, as in earlier studies, since real polycrystals resisted up to several times as much.", "the_dilute_site": {"about": "In r²SCAN, PBEsol and RPBE, on r²SCAN's structures, scaled to each method's lattice, at a fixed length and at 0 K. A negative energy favours the boundary over the guest's lowest such site in the bulk. In 20 tests, twice the area moved such an energy by about 0.04 eV on average (3 to 6% of the mean size), and by 0.2 eV at most. The lab check above isn't of these energies.", "sort": "in place of Sc", "distance_from_the_boundary's_plane_A": 3.76, "segregation_energy_eV": {"r²SCAN": -0.73, "PBEsol": -0.7, "RPBE": -0.67}}, "by_coverage": [{"guests_per_nm2": 0.95, "guests'_spacing_along_their_rows_and_between_those_A": [8.2, 12.9], "doubts": ["Some of these results are doubtful; see the notes after them."], "results": {"r²SCAN": {"specific_resistance_fOhm_m2": 1.91, "conductance_per_fOhm_m2": 0.2748, "perfect_crystal's_ballistic_conductance_per_fOhm_m2": 0.579, "percent_of_channels_reflected": 52.5, "program's_estimate_of_the_k_sum's_error_in_the_conductance_percent": 0.7}, "PBEsol": {"specific_resistance_fOhm_m2": 1.87, "conductance_per_fOhm_m2": 0.2788, "perfect_crystal's_ballistic_conductance_per_fOhm_m2": 0.581, "percent_of_channels_reflected": 52.0, "program's_estimate_of_the_k_sum's_error_in_the_conductance_percent": 0.7}, "LAK": {"specific_resistance_fOhm_m2": 1.94, "conductance_per_fOhm_m2": 0.2724, "perfect_crystal's_ballistic_conductance_per_fOhm_m2": 0.578, "percent_of_channels_reflected": 52.8, "program's_estimate_of_the_k_sum's_error_in_the_conductance_percent": 0.7}}, "clean_boundary's_specific_resistance_fOhm_m2": {"r²SCAN": 1.79, "PBEsol": 1.76, "LAK": 1.81}, "added_resistance_fOhm_m2": {"r²SCAN": 0.12, "PBEsol": 0.11, "LAK": 0.13}, "added_as_percent_of_the_clean": {"r²SCAN": 7, "PBEsol": 6, "LAK": 7}, "agreement": "All 3 methods with a value have it raise the resistance, by 6% to 7%.", "in_r²SCAN": {"guest's_neighbours_within_1.25_times_its_shortest_bonds_A": {"Al": [2.71, 2.76, 2.76, 2.78, 2.78, 2.8, 2.81, 2.81, 2.82, 2.9, 2.9]}, "widening_over_the_clean_boundary_A": -0.04, "grains'_slide_from_the_start_A": 0.03, "largest_change_in_a_distance_under_3.5_A_from_the_start_A": 0.02, "guest's_Bader_charge_e": "left out, as the program doubted its basins"}, "notes_on_the_results": {"doubts": ["In r²SCAN and PBEsol and LAK this cell or the clean one lacks the second, refined self-consistent run, so their difference is less sure."]}}, {"guests_per_nm2": 1.89, "guests'_spacing_along_their_rows_and_between_those_A": [4.1, 12.9], "doubts": ["Some of these results are doubtful; see the notes after them."], "results": {"r²SCAN": {"specific_resistance_fOhm_m2": 1.99, "conductance_per_fOhm_m2": 0.2689, "perfect_crystal's_ballistic_conductance_per_fOhm_m2": 0.578, "percent_of_channels_reflected": 53.5, "program's_estimate_of_the_k_sum's_error_in_the_conductance_percent": 0.6}, "PBEsol": {"specific_resistance_fOhm_m2": 1.92, "conductance_per_fOhm_m2": 0.2748, "perfect_crystal's_ballistic_conductance_per_fOhm_m2": 0.581, "percent_of_channels_reflected": 52.7, "program's_estimate_of_the_k_sum's_error_in_the_conductance_percent": 0.7}, "LAK": {"specific_resistance_fOhm_m2": 2.04, "conductance_per_fOhm_m2": 0.2651, "perfect_crystal's_ballistic_conductance_per_fOhm_m2": 0.577, "percent_of_channels_reflected": 54.0, "program's_estimate_of_the_k_sum's_error_in_the_conductance_percent": 0.6}}, "clean_boundary's_specific_resistance_fOhm_m2": {"r²SCAN": 1.79, "PBEsol": 1.76, "LAK": 1.81}, "added_resistance_fOhm_m2": {"r²SCAN": 0.2, "PBEsol": 0.16, "LAK": 0.23}, "added_as_percent_of_the_clean": {"r²SCAN": 11, "PBEsol": 9, "LAK": 13}, "agreement": "All 3 methods with a value have it raise the resistance, by 9% to 13%.", "in_r²SCAN": {"guest's_neighbours_within_1.25_times_its_shortest_bonds_A": {"Al": [2.7, 2.73, 2.73, 2.77, 2.77, 2.77, 2.78, 2.8, 2.8, 2.92, 2.92]}, "widening_over_the_clean_boundary_A": -0.11, "grains'_slide_from_the_start_A": 0.07, "largest_change_in_a_distance_under_3.5_A_from_the_start_A": 0.14, "guest's_Bader_charge_e": "left out, as the program doubted its basins"}, "notes_on_the_results": {"doubts": ["In r²SCAN and PBEsol and LAK this cell or the clean one lacks the second, refined self-consistent run, so their difference is less sure."]}}], "the_boundary": {"about": "In r²SCAN, for the clean boundary in the periodic bicrystal. A bond joins unlike atoms within 3.61 Å. An atom is disturbed if its neighbours lie, as a root mean square, over a tenth of the shortest bond from their places in either grain.", "lattice_constants_A": [4.087, 4.087, 4.087], "energy_J_m2": 0.948, "excess_volume_A3_per_A2": 0.36, "repeat's_area_A2": 52.8, "the_boundary's_plane_is": "no mirror or glide plane", "disturbed_atoms_per_nm2": 36.0, "net_bonds_missing_per_nm2": 7.6, "shortest_distances_A": {"bicrystal": {"Al–Al": 2.54, "Al–Sc": 2.85, "Sc–Sc": 3.39}, "bulk": {"Al–Al": 2.89, "Al–Sc": 2.89, "Sc–Sc": 4.09}}}, "structure_at_1.89_guests_per_nm2": {"guest's_place_among_the_atoms_between_counted_from_0": 20, "repeat_in_the_plane_A": [[4.0866, 0.0, 0.0], [0.0, 12.923, 0.0]], "lower_crystal": {"fills_the_heights_below_A": 4.205, "vectors_A": [[4.0866, 0.0, 0.0], [0.0, 12.923, 0.0], [0.0, -3.8769, 1.2923]], "atoms_A": [["Sc", 3.065, 8.68, 7.113], ["Al", 5.108, 6.741, 7.759], ["Al", 5.108, 9.326, 9.051], ["Al", 3.065, 7.388, 9.698]]}, "atoms_between_A": [["Al", 3.065, 9.965, 4.535], ["Sc", 3.065, 3.522, 4.536], ["Al", 1.021, 8.04, 5.185], ["Al", 1.021, 1.577, 5.175], ["Al", 3.065, 6.114, 5.834], ["Sc", 3.065, 12.557, 5.825], ["Al", 1.021, 4.177, 6.478], ["Al", 1.021, 10.614, 6.475], ["Al", 3.065, 2.233, 7.109], ["Sc", 3.065, 8.683, 7.145], ["Al", 1.021, 0.272, 7.731], ["Al", 1.021, 6.774, 7.787], ["Al", 3.065, 11.246, 8.383], ["Sc", 3.065, 4.847, 8.429], ["Al", 1.021, 2.865, 9.042], ["Al", 1.021, 9.338, 9.124], ["Sc", 3.065, 0.882, 9.636], ["Al", 3.065, 7.455, 9.787], ["Al", 1.021, 11.843, 10.273], ["Al", 1.021, 5.519, 10.346], ["Mo", 3.065, 10.041, 10.795], ["Al", 3.065, 3.43, 10.958], ["Al", 1.021, 1.481, 11.584], ["Al", 1.021, 8.155, 11.698], ["Al", 3.065, 12.414, 12.22], ["Sc", 3.065, 5.982, 12.324], ["Al", 1.021, 4.008, 12.614], ["Al", 1.021, 10.594, 12.626], ["Sc", 3.065, 2.17, 13.7], ["Al", 1.021, 0.105, 13.906], ["Sc", 3.065, 8.925, 14.01], ["Al", 1.021, 6.798, 14.089], ["Al", 1.021, 4.215, 15.133], ["Al", 1.021, 10.678, 15.319], ["Al", 3.065, 6.202, 15.665], ["Al", 3.065, 12.574, 15.696], ["Al", 1.021, 8.164, 16.336], ["Sc", 1.021, 1.597, 16.401], ["Al", 3.065, 3.556, 16.903], ["Al", 3.065, 9.953, 16.969], ["Sc", 1.022, 5.512, 17.686], ["Al", 1.021, 11.945, 17.718], ["Al", 3.065, 0.956, 18.313], ["Al", 3.065, 7.439, 18.314], ["Al", 1.021, 2.91, 18.948], ["Sc", 1.022, 9.353, 19.003], ["Al", 3.065, 4.844, 19.602], ["Al", 3.065, 11.308, 19.617], ["Sc", 1.022, 0.322, 20.258], ["Al", 1.022, 6.78, 20.27], ["Al", 3.065, 2.26, 20.902], ["Al", 3.065, 8.716, 20.928], ["Sc", 1.022, 4.194, 21.546], ["Al", 1.022, 10.666, 21.576], ["Al", 3.065, 12.598, 22.214], ["Al", 3.065, 6.13, 22.199], ["Al", 1.022, 1.614, 22.855], ["Sc", 1.022, 8.075, 22.862], ["Al", 3.065, 3.548, 23.498], ["Al", 3.065, 10.013, 23.51], ["Al", 1.022, 5.48, 24.145], ["Sc", 1.022, 11.951, 24.159], ["Al", 3.065, 7.417, 24.797], ["Al", 3.065, 0.965, 24.794]], "upper_crystal": {"fills_the_heights_above_A": 25.127, "vectors_A": [[-4.0866, 0.0, 0.0], [0.0, -12.923, 0.0], [0.0, 3.8769, 1.2923]], "atoms_A": [["Sc", 1.022, 9.359, 18.989], ["Al", -1.022, 11.297, 19.635], ["Al", -1.022, 8.713, 20.927], ["Al", 1.022, 10.651, 21.574]]}}, "run_times": ["r²SCAN relaxation between two leads, in our DFT code (108 atoms): 12 s on one H200.", "r²SCAN relaxation of a bicrystal and its third vector, in our DFT code, 4 runs (88 to 176 atoms): 22 to 139 s each on 32 vCPUs (AMD EPYC, Intel Xeon).", "r²SCAN relaxation between two leads, in our DFT code, 2 runs (108 to 216 atoms): 54 to 205 s each on 32 vCPUs (AMD EPYC).", "r²SCAN transmission in our DFT code, 2 runs (156 to 312 atoms): 89 to 354 s each on one H100.", "PBEsol transmission in our DFT code (312 atoms): 227 s on one H100.", "LAK transmission in our DFT code, 2 runs (156 to 312 atoms): 126 to 471 s each on one H100.", "PBEsol transmission in our DFT code, 2 runs (156 atoms): 1,074 to 1,379 s each on 32 vCPUs (AMD EPYC 9755, Intel Xeon).", "r²SCAN transmission in our DFT code (156 atoms): 1,236 s on 32 vCPUs (AMD EPYC).", "LAK transmission in our DFT code (156 atoms): 2,515 s on 32 vCPUs (Intel Xeon)."]}